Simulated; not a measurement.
{"formula": "Ba3Sb2", "space_group": "P-3m1", "property": "orbital make-up of the electronic states", "method": {"name": "r²SCAN+rVV10, with Löwdin's projections of the states", "program": "our DFT code", "known_error": "In our tests on 61 crystals, our DFT code and VASP agreed within 0.05 eV on a centre and 1 point on a share nine times in ten, but another choice of orbitals often changes a share by 10 to 60% of itself, and typically moves a centre by 0.1 eV, or by 0.3 for an early metal's d and 0.7 for a metal's p."}, "notes": ["Our DFT code projects the states on free atoms' orbitals, made orthogonal by Löwdin's method, and our own script averages over energy, so counts and shares are approximate.", "A shell's centre is the mean energy of the middle 80% of its filled states, over all its element's atoms, and its marks are the means around their 10% and 90% points. Its count includes its share of the bonds, so a formally empty shell has one too.", "Energies are from the valence-band top, and states are counted down to −17 eV. A shell may have gaps between its marks, so its centre is a mean and needn't be a level. Weight in a distant band can pull a mark far out, and the centre too.", "The shares of the highest filled and the lowest empty state are means over any states that are degenerate with them. Those within 0.3 eV can differ, since a flatter band nearby can outweigh that state.", "The rest of the states lies in shells that aren't named, such as most elements' outer s, or in no orbital, as between the atoms. Most metals' empty p shells aren't projected on, so their neighbours' counts and shares take in part of that weight.", "The empty d shell of Ba is projected on for the shares, and not for the counts.", "The d shell of Ba is wide enough to take in part of the neighbours' states, so its weight in the filled states can be too high.", "These states are calculated without spin–orbit coupling, which would split Ba 5p and Sb 5p."], "caution": "The crystal's structure or ground state is in some doubt; see the notes after the results.", "values": {"filled_shells": {"Ba 5p": {"electrons_per_atom": 6.0, "centre_eV": -13.89, "lower_mark_eV": -14.3, "upper_mark_eV": -13.6}, "Sb 5s": {"electrons_per_atom": 1.8, "centre_eV": -8.07, "lower_mark_eV": -8.3, "upper_mark_eV": -8.0}, "Sb 5p": {"electrons_per_atom": 5.0, "centre_eV": -1.28, "lower_mark_eV": -2.1, "upper_mark_eV": -0.6}}, "shares_within_0.3_eV_of_the_valence_band_top_percent": {"Sb 5p": 75, "Ba 5d": 18, "Sb 5s": 2, "the rest": 4}, "shares_within_0.3_eV_of_the_conduction_band_bottom_percent": {"Ba 5d": 90, "Sb 5p": 5, "the rest": 5}, "shares_of_the_highest_filled_state_percent": {"Sb 5p": 87, "Ba 5d": 6, "Sb 5s": 3, "the rest": 4}, "shares_of_the_lowest_empty_state_percent": {"Ba 5d": 96, "the rest": 4}}, "structure": {"cell": {"a": 5.888, "c": 7.326}, "sites": [["Ba", "1a", 0, 0, 0], ["Ba", "2d", "1/3", "2/3", 0.3027], ["Sb", "2d", "1/3", "2/3", 0.7877]], "relaxed_in": "r²SCAN+rVV10", "starting_structure": "a calculated one from the Alexandria database"}, "ground_state": {"method": "r²SCAN+rVV10", "program": "our DFT code", "energy_above_hull_meV_per_atom": 23, "magnetic_order": "none"}, "notes_on_the_results": {"notes": ["The highest energy at which Ba 5p holds most of the states is −13.53 eV, and the next band begins 4.95 eV above that.", "The remaining notes are on the crystal's structure and ground state.", "The crystal's relaxation began in space group C2/m with 15 atoms in the primitive cell, and ended within 0.03 Å of the higher symmetry of space group P-3m1.", "The crystal lies 23 meV per atom above another structure of this formula, one from our own calculations in space group Pnma.", "In r²SCAN+rVV10, a gap as narrow as this crystal's is often half the real one, or less."]}, "run_times": {"this_property": ["Our DFT code, r²SCAN+rVV10 single point with density of states, 2 runs (5 atoms, 144 k-points, 968-point k-mesh for the density of states): 12 to 13 s each on 16 vCPUs (AMD EPYC).", "Of these, the runs added for the analysis of the shells (methods run: r²SCAN+rVV10) used 3.2 vCPU-minutes.", "Of these, the runs added for the analysis of the band edges (methods run: r²SCAN+rVV10) used 3.5 vCPU-minutes.", "A calculation may also rest on runs that weren't added for it."]}}